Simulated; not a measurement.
{"formula": "Ba4Pt2Cl", "space_group": "R-3m", "property": "electric field gradients and quadrupole couplings", "method": {"name": "r²SCAN+rVV10", "program": "dft", "known_error": "In our tests on 74 crystals, 83 quadrupole couplings of various elements lay typically 10% from the measured ones, and within 25% four times in five, though small ones can be far off."}, "notes": ["The gradients are for atoms at rest. Vzz is the tensor's principal value of largest size. A coupling is the size of eQVzz/h, for the isotope's tabulated quadrupole moment Q (Stone, IAEA, INDC(NDS)-0833, 2021). A site's number counts its element's sites in the structure's order.", "Spin–orbit coupling is left out, which can move the gradients at and beside Pt. In our tests it moved some heavy elements' by next to nothing, and Bi's in Bi₂Se₃ by over half."], "caution": "Some of these results are doubtful; see the notes after them.", "structure": {"cell": {"a": 4.498, "c": 45.415}, "sites": [["Ba", "6c", 0, 0, 0.1223], ["Ba", "6c", 0, 0, 0.2865], ["Pt", "6c", 0, 0, 0.4179], ["Cl", "3a", 0, 0, 0]], "relaxed_in": "r²SCAN+rVV10", "starting_structure": "a calculated one from the Alexandria database"}, "values": {"sites": {"Ba1": {"Vzz_1e21_V_per_m2": 0.3, "asymmetry": 0.0, "isotope": "137Ba", "quadrupole_coupling_size_MHz": 1.71, "highest_NQR_line_MHz": 0.857}, "Ba2": {"Vzz_1e21_V_per_m2": -0.62, "asymmetry": 0.0, "isotope": "137Ba", "quadrupole_coupling_size_MHz": 3.55, "highest_NQR_line_MHz": 1.78}, "Pt": {"Vzz_1e21_V_per_m2": null}, "Cl": {"Vzz_1e21_V_per_m2": -0.72, "asymmetry": 0.0, "Vzz_axis": "along c", "isotope": "35Cl", "quadrupole_coupling_size_MHz": 1.43, "highest_NQR_line_MHz": 0.714}}}, "ground_state": {"method": "r²SCAN+rVV10", "program": "dft", "energy_above_hull_meV_per_atom": 0, "magnetic_order": "none"}, "notes_on_the_results": {"notes": ["In 10²¹ V/m², Vzz comes out as −4.05 (asymmetry 0.00) at Pt. That isn't given as a value, since it's what is left of large parts that cancel, on which our codes have disagreed.", "By Löwdin's projections, Cl's p orbital along the axis of Vzz holds 1.82 electrons, and the two across it 1.83 each on average. These counts move charge from anions to cations, so they compare only between sites with like neighbours, and to about 0.03 electron. In our tests an imbalance of under 0.2 electron followed the gradient poorly.", "At Ba1 and Ba2, a coarser mesh of k-points may change the gradient by up to a quarter, or by 0.04 × 10²¹ V/m² where it is small."]}, "run_times": {"this_property": ["r²SCAN+rVV10 single point with electric field gradients, 2 runs (7 atoms): 18 s (784 k-points) and 20 s (1,682 k-points) on 16 vCPUs (Intel Xeon).", "r²SCAN+rVV10 single point (7 atoms, 432 k-points): 39 s on 4 vCPUs (Intel Xeon).", "Together these used 13 vCPU-minutes."]}}